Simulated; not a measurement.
{"formula": "Tl4WF7", "space_group": "C2/m", "property": "effective masses", "method": {"name": "r²SCAN+U without spin–orbit coupling or phonons, as the bare bands' conductivity masses, averaged over each edge's carriers at 300 K", "program": "The DFT code and BoltzTraP2 26.3.1"}, "notes": ["A carrier's mass is the harmonic mean over directions.", "The distance to the next band is the least at one k-point, among the states within 0.1 eV of the edge.", "The masses are averaged over magnetic domains.", "Spin–orbit coupling on its heavy atoms can change the masses markedly.", "The moments are held in their order, which a real crystal may have lost at 300 K. Another order, even of nearly the same energy, can halve or double a heavy mass.", "Values are capped at 50 mₑ. A heavier mass is only rough, and the interpolation's noise can make it far too light.", "These masses can depend strongly on the U, and with the same U two codes differed by a quarter in one of our tests. Real carriers in such a crystal may hop as small polarons, which are left out.", "The remaining notes are on the crystal's structure and ground state.", "The gap in r²SCAN+U may be too narrow, but a U on Mo or W can also open a gap in a crystal that is really a metal.", "The magnetic orders were compared without spin–orbit coupling, which is strong on W, and can change which is lowest.", "r²SCAN+U can choose the wrong magnetic order, or give one to a crystal that really has none."], "caution": "Some of these results are doubtful; see the notes after them.", "values": {"electron_mass_mₑ": 0.82, "electron_masses_by_direction_mₑ": {"at 14° from c": 0.61, "along b": 0.66, "at 14° from the normal to the bc plane": 1.9}, "electron_density_of_states_mass_mₑ": 1.3, "effective_density_of_conduction_states_at_300_K_per_cm3": 3.6e+19, "distance_to_the_next_conduction_band_of_its_spin_eV": 0.04, "hole_mass_mₑ": 45, "hole_masses_by_direction_mₑ": {"along a": 17, "along b": "over 50", "normal to the ab plane": "over 50"}, "hole_density_of_states_mass_mₑ": 16, "effective_density_of_valence_states_at_300_K_per_cm3": 1.6e+21, "distance_to_the_next_valence_band_of_its_spin_eV": 0.11}, "structure": {"cell": {"a": 12.694, "b": 4.182, "c": 10.88, "beta": 120.8}, "sites": [["Tl", "4i", 0.1861, 0, 0.7955], ["Tl", "4i", 0.4041, 0, 0.5957], ["W", "2a", 0, 0, 0], ["F", "2b", 0, 0.5, 0], ["F", "4i", 0.0553, 0, 0.2142], ["F", "4i", 0.1829, 0, 0.0548], ["F", "4i", 0.2062, 0, 0.5691]], "relaxed_in": "r²SCAN+U (U = 3 eV on W)", "starting_structure": "a calculated one from the Alexandria database"}, "ground_state": {"method": "r²SCAN+U", "program": "dft", "energy_above_hull_meV_per_atom": 60, "magnetic_order": "antiferromagnetic"}, "notes_on_the_results": {"notes": ["Holes: 17.2 mₑ along a, 120 along b and 1900 normal to the ab plane, with a harmonic mean of 44.8. Their density-of-states mass, with all bands and valleys, is 16.1 mₑ. At the edge's own wavevector, the next band of its spin lies 0.18 eV lower. Among the states within 0.1 eV of the edge, that vertical distance falls to about 0.11 eV.", "The magnetic cell is twice as large as the crystal's primitive cell. That folds the bands, so the next band can be the same one, brought from another wavevector.", "The remaining notes are on the crystal's structure and ground state.", "The lowest calculated mixture of competing phases rests on the fitted energy of W, with which that metal's compounds are usually off by 0.1 eV for each of its atoms, and seldom by over 0.3. Alloys and other metal-rich compounds of W are left out in r²SCAN+U, and one of them might lower the mixture."], "on_the_method": {"known_error": "We have no test on magnets or on bands as narrow as its holes', whose masses depend strongly on the functional and the U, and whose real carriers often hop as small polarons."}}, "run_times": {"this_property": ["r²SCAN+U single point with band energies, 6 runs (24 atoms, 80 k-points, spin-polarised): from 23 s (bands at 2 k-points) to 99 s (bands at 320 k-points) on 16 vCPUs (AMD EPYC), summing to 6.3 min.", "BoltzTraP2, band interpolation and Boltzmann transport (24 atoms, 14 bands, 575 irreducible k-points): 6 s on 4 vCPUs (AMD EPYC).", "Together these used 1.7 vCPU-hours."]}}